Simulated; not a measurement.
{"formula": "MgTiPdZn", "space_group": "F-43m", "property": "orbital make-up of the electronic states", "method": {"name": "r²SCAN, with Löwdin's projections of the states", "program": "our DFT code", "known_error": "In our tests on 61 crystals, our DFT code and VASP agreed within 0.05 eV on a centre and 1 point on a share nine times in ten, but another choice of orbitals often changes a share by 10 to 60% of itself, and typically moves a centre by 0.1 eV, or by 0.3 for an early metal's d and 0.7 for a metal's p."}, "notes": ["Our DFT code projects the states on free atoms' orbitals, made orthogonal by Löwdin's method, and our own script averages over energy, so counts and shares are approximate.", "A shell's centre is the mean energy of the middle 80% of its filled states, over all its element's atoms, and its marks are the means around their 10% and 90% points. Its count includes its share of the bonds, so a formally empty shell has one too.", "In our tests against measurement (in arXiv:1505.05245 and arXiv:2007.11150), r²SCAN put the d states of Zn and Cd 1.6 to 3.2 eV too high.", "Energies are from the Fermi level, and states are counted down to −12 eV, or −17 for Ti 3d and Zn 3d. A shell may have gaps between its marks, so its centre is a mean and needn't be a level. Weight in a distant band can pull a mark far out, and the centre too.", "Densities of states are of both spins, and are converged to about 5%, except beside narrow peaks and in dips. Those at the Fermi level are averaged over about 0.1 eV, so beside a steep edge they take in its tail.", "The rest of the states lies in shells that aren't named, such as most elements' outer s, or in no orbital, as between the atoms. Most metals' empty p shells aren't projected on, so their neighbours' counts and shares take in part of that weight."], "structure": {"cell": {"a": 6.304}, "sites": [["Mg", "4a", 0, 0, 0], ["Ti", "4b", 0.5, 0.5, 0.5], ["Pd", "4c", 0.25, 0.25, 0.25], ["Zn", "4d", 0.75, 0.75, 0.75]], "relaxed_in": "r²SCAN", "starting_structure": "a calculated one from the Open Quantum Materials Database"}, "values": {"filled_shells": {"Ti 3d": {"electrons_per_atom": 3.2, "centre_eV": -1.52, "lower_mark_eV": -4.5, "upper_mark_eV": -0.1}, "Pd 4d": {"electrons_per_atom": 9.4, "centre_eV": -3.61, "lower_mark_eV": -4.5, "upper_mark_eV": -2.5}, "Zn 3d": {"electrons_per_atom": 10.0, "centre_eV": -7.41, "lower_mark_eV": -7.5, "upper_mark_eV": -7.3}}, "states_at_the_fermi_level_per_eV_per_atom": 0.59, "mean_states_per_eV_per_atom_in_ranges_from_the_fermi_level": {"−1.5 to 0 eV": 0.61, "−0.3 to 0 eV": 0.76, "0 to 0.3 eV": 0.3, "0 to 1.5 eV": 0.89}, "shares_at_the_fermi_level_percent": {"Ti 3d": 70, "Pd 4d": 8, "Zn 3d": 1, "the rest": 21}, "states_at_the_fermi_level_per_eV_per_atom_of_its_element": {"Ti 3d": 1.67, "Pd 4d": 0.19, "Zn 3d": 0.019}}, "ground_state": {"method": "r²SCAN", "program": "our DFT code", "energy_above_hull_meV_per_atom": 84, "magnetic_order": "none"}, "notes_on_the_results": {"notes": ["Within 1.5 eV of the Fermi level the density of states, per eV and atom and averaged over about 0.1 eV, is highest (2.41) at +1.20 eV. It stays above half of that from +0.93 to +1.38 eV. Within 1.5 eV of the Fermi level it is lowest (0.22) at +0.25 eV."]}, "run_times": {"this_property": ["Our DFT code, r²SCAN single point with density of states (4 atoms, 10×10×10 k-mesh, 18×18×18 k-mesh for the density of states): 18 s on 4 vCPUs (AMD EPYC)."]}}